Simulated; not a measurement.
{"formula": "Mn3Ir5", "space_group": "Cmmm", "property": "plasma frequency and Fermi velocity", "method": {"name": "r²SCAN", "program": "The DFT code and BoltzTraP2 26.3.1", "known_error": "In our tests on 28 metals, its plasma frequencies missed the measured ones by 13% in the median and were mostly too high, most of all in the magnets Fe and FeSn, at 1.7 and 2.6 times the measured."}, "notes": ["BoltzTraP2 interpolated the bands from 1969 irreducible k-points. The sums over the Fermi surface are at 300 K, without spin–orbit coupling. The plasma frequency is Drude's, unscreened. All electrons are taken to have one mean free path λ, which isn't calculated. Correlations that make electrons heavier are left out.", "These are the figures of the magnetic order that is given, and can change much with that order.", "The remaining notes are on the crystal's structure and ground state.", "r²SCAN can give a metal moments that are too large, or that the real one lacks, and can choose the wrong order.", "r²SCAN's large moments on Mn made several metals' volumes over 5% too large in our tests."], "values": {"plasma_frequency_eV": 4.69, "rms_fermi_velocity_1e5_m_per_s": 3.93, "resistivity_times_mean_free_path_1e-16_ohm_m2": 9.9, "lowest_plasma_frequency_eV": 4.3, "highest_plasma_frequency_eV": 4.97, "resistivity_times_mean_free_path_along_best_axis_1e-16_ohm_m2": 8.48, "resistivity_times_mean_free_path_along_worst_axis_1e-16_ohm_m2": 11.7, "spin_polarisation_of_current_percent": 16}, "structure": {"cell": {"a": 7.438, "b": 7.696, "c": 3.849}, "sites": [["Mn", "2a", 0, 0, 0], ["Mn", "4j", 0, 0.2565, 0.5], ["Ir", "2b", 0.5, 0, 0], ["Ir", "4e", 0.25, 0.25, 0], ["Ir", "4h", 0.2467, 0, 0.5]], "relaxed_in": "r²SCAN", "starting_structure": "a calculated one from the Alexandria database"}, "ground_state": {"method": "r²SCAN", "program": "dft", "energy_above_hull_meV_per_atom": 37, "magnetic_order": "ferrimagnetic"}, "notes_on_the_results": {"notes": ["The plasma frequency is 4.97 eV along c, 4.77 along b and 4.30 along a, with a root mean square of 4.69.", "The resistivity times λ is 8.48 × 10⁻¹⁶ Ω m² along c, 10.0 along b and 11.7 along a, with a harmonic mean of 9.90.", "The mean plasma frequency is 3.57 eV for the majority spin and 3.04 eV for the minority spin, which add in squares. In these sums the two spins have 0.55 and 0.20 states per eV and atom, with root-mean-square velocities of 3.49 and 4.94 × 10⁵ m/s. With one relaxation time, the current's spin polarisation is 16%, in favour of the majority spin."]}, "run_times": {"this_property": ["r²SCAN single point with band energies, 11 runs (8 atoms, 800 k-points, spin-polarised): from 18 s (bands at 389 k-points) to 32 s (bands at 492 k-points) on 16 vCPUs (AMD EPYC), summing to 4.3 min.", "BoltzTraP2, band interpolation and Boltzmann transport, 4 runs (8 atoms): from 7 s (14 bands, 124 irreducible k-points) to 19 s (15 bands, 1,969 irreducible k-points) on 4 vCPUs (AMD EPYC), summing to 40 s.", "Together these used 71 vCPU-minutes."]}}